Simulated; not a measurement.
{"formula": "C16H12N2O4S", "space_group": "P-1", "property": "Bader charges", "method": {"name": "r²SCAN+rVV10, with Bader's analysis of the density", "program": "our DFT code", "known_error": "In our tests on over 100 crystals, our DFT code's and VASP's mean charges of an element differed by 0.01 e in the median, and by about 0.3 e at most, in perchlorates, where our DFT code's match a calculation with all the electrons."}, "notes": ["Sites are numbered by element in the order of the structure's list, and are given only where an element's atoms differ by 0.05 e or more.", "A Bader charge is not an oxidation state: in a salt it's usually smaller, and in an alloy it also counts how the atoms share the space.", "Our own script averages the atoms' charges, and gives any maximum of the density on a bond between two like atoms of a non-metal or metalloid to those atoms.", "The remaining notes are on the crystal's structure and ground state.", "In a crystal of molecules, the gap in r²SCAN+rVV10 was typically 35 to 45% narrower than by G₀W₀ in our tests."], "structure": {"cell": {"a": 4.787, "b": 11.511, "c": 13.267, "alpha": 106.44, "beta": 99.32, "gamma": 99.31}, "sites": [["C", "2i", 0.039, 0.1986, 0.1993], ["C", "2i", 0.0425, 0.2488, 0.8666], ["C", "2i", 0.108, 0.2156, 0.7608], ["C", "2i", 0.1372, 0.6628, 0.1046], ["C", "2i", 0.1526, 0.1622, 0.291], ["C", "2i", 0.156, 0.1929, 0.9425], ["C", "2i", 0.1852, 0.6489, 0.2881], ["C", "2i", 0.2319, 0.1271, 0.4671], ["C", "2i", 0.2451, 0.6092, 0.1862], ["C", "2i", 0.2913, 0.6024, 0.3691], ["C", "2i", 0.3222, 0.077, 0.2957], ["C", "2i", 0.3192, 0.0927, 0.92], ["C", "2i", 0.3652, 0.0564, 0.396], ["C", "2i", 0.4197, 0.5224, 0.166], ["C", "2i", 0.4706, 0.5234, 0.7539], ["C", "2i", 0.4634, 0.5165, 0.3475], ["H", "2i", 0.026, 0.7024, 0.9481], ["H", "2i", 0.2313, 0.1327, 0.5499], ["H", "2i", 0.2481, 0.0356, 0.8362], ["H", "2i", 0.2409, 0.6356, 0.4474], ["H", "2i", 0.2896, 0.0375, 0.9736], ["H", "2i", 0.3307, 0.5885, 0.7689], ["H", "2i", 0.4203, 0.1963, 0.1442], ["H", "2i", 0.4044, 0.0281, 0.2285], ["H", "2i", 0.4495, 0.5193, 0.5896], ["H", "2i", 0.4701, 0.4933, 0.0871], ["H", "2i", 0.4495, 0.8668, 0.0658], ["H", "2i", 0.4891, -0.0087, 0.4135], ["O", "2i", 0.0221, 0.7353, 0.3137], ["O", "2i", 0.1915, 0.7663, 0.8128], ["O", "2i", 0.206, 0.633, 0.0148], ["O", "2i", 0.2669, 0.1478, 0.7281], ["N", "2i", 0.105, 0.232, 0.0401], ["N", "2i", 0.2003, 0.1876, 0.1222], ["S", "2i", 0.0488, 0.2166, 0.4109]], "relaxed_in": "r²SCAN+rVV10", "starting_structure": "a measured one from the Crystallography Open Database"}, "values": {"mean_charges_e": {"C": 0.27, "H": 0.16, "O": -1.22, "N": -0.9, "S": 0.32}, "charges_of_unlike_sites_e": {"C1": 1.48, "C2": -0.01, "C3": 1.53, "C4": 0.93, "C5": -0.24, "C6": 0.58, "C7": 0.48, "C8": -0.29, "C9": 0.01, "C10": 0.0, "C11": 0.0, "C12": -0.03, "C13": 0.03, "C14": -0.03, "C15": -0.03, "C16": -0.03, "H1": 0.57, "H2": 0.17, "H3": 0.1, "H4": 0.07, "H5": 0.03, "H6": 0.09, "H7": 0.53, "H8": 0.08, "H9": 0.04, "H10": 0.1, "H11": 0.07, "H12": 0.09, "O1": -1.17, "O2": -1.25, "O3": -1.2, "O4": -1.23, "N1": -0.92, "N2": -0.87}, "mean_basin_volumes_Å3": {"C": 9.6, "H": 5.4, "O": 16.2, "N": 11.9, "S": 25.8}}, "ground_state": {"method": "r²SCAN+rVV10", "program": "our DFT code", "energy_above_hull_meV_per_atom": 248, "magnetic_order": "none"}, "run_times": {"this_property": ["Our DFT code, r²SCAN+rVV10 single point with Bader charges (70 atoms, 72 k-points): 57 s on 16 vCPUs (Intel Xeon)."]}}